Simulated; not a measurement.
{"formula": "SrVSi2O6", "space_group": "C2/c", "property": "electric field gradients and quadrupole couplings", "method": {"name": "r²SCAN+U (U = 1 eV on V)", "program": "dft", "known_error": "In our tests on 74 crystals, none a known magnet or with a U, 83 quadrupole couplings lay typically 10% from the measured ones, but small ones can be far off, and in four salts with nearly degenerate d orbitals Fe's Mössbauer splittings were mostly 1.6 to 3 times too large."}, "notes": ["The gradients are for atoms at rest. Vzz is the tensor's principal value of largest size. A coupling is the size of eQVzz/h, for the isotope's tabulated quadrupole moment Q (Stone, IAEA, INDC(NDS)-0833, 2021). A site's number counts its element's sites in the structure's order.", "The gradients are those of the magnetic state, whose order, uneven filling of the orbitals or slight distortion can give a site a gradient or an asymmetry that the structure's symmetry forbids. Where it makes a site's atoms differ, the largest is given. An NQR line leaves out the hyperfine field of that order, which would split it.", "The remaining notes are on the crystal's structure and ground state.", "In our tests on oxides, the gap in r²SCAN with a U missed measured ones by 0.5 eV on average, and was about as often too wide as too narrow.", "r²SCAN+U can choose the wrong magnetic order, or give one to a crystal that really has none."], "values": {"sites": {"Sr": {"Vzz_1e21_V_per_m2": 7.77, "asymmetry": 0.39, "isotope": "87Sr", "quadrupole_coupling_size_MHz": 57.3, "highest_NQR_line_MHz": 9.43}, "V": {"Vzz_1e21_V_per_m2": 0.76, "asymmetry": 0.17, "Vzz_axis": "at 64° to its shortest bond (to O)", "isotope": "51V", "quadrupole_coupling_size_MHz": 0.961, "highest_NQR_line_MHz": 0.205}, "Si": {"Vzz_1e21_V_per_m2": -4.79, "asymmetry": 0.48}, "O1": {"Vzz_1e21_V_per_m2": 5.09, "asymmetry": 0.4, "isotope": "17O", "quadrupole_coupling_size_MHz": 3.15, "highest_NQR_line_MHz": 0.918}, "O2": {"Vzz_1e21_V_per_m2": 5.72, "asymmetry": 0.13, "isotope": "17O", "quadrupole_coupling_size_MHz": 3.54, "highest_NQR_line_MHz": 1.06}, "O3": {"Vzz_1e21_V_per_m2": 8.14, "asymmetry": 0.23, "isotope": "17O", "quadrupole_coupling_size_MHz": 5.04, "highest_NQR_line_MHz": 1.5}}}, "structure": {"cell": {"a": 9.975, "b": 9.307, "c": 5.26, "beta": 103.8}, "sites": [["Sr", "4e", 0, 0.1969, 0.25], ["V", "4e", 0, 0.592, 0.25], ["Si", "8f", 0.2149, 0.0908, 0.782], ["O", "8f", 0.1196, 0.4176, 0.1471], ["O", "8f", 0.1437, 0.2424, 0.7042], ["O", "8f", 0.1536, 0.0156, 0.0197]], "relaxed_in": "r²SCAN+U (U = 1 eV on V)", "starting_structure": "a guess, made by putting other elements into another crystal's structure, and relaxing or resizing it with learned potentials"}, "ground_state": {"method": "r²SCAN+U", "program": "dft", "energy_above_hull_meV_per_atom": 0, "magnetic_order": "antiferromagnetic"}, "notes_on_the_results": {"notes": ["By Löwdin's projections, V's d orbitals hold 3.54 electrons, and dxy + dx²−y² − (dxz + dyz)/2 − dz² is −0.09, with z along the axis of Vzz. These counts move charge from anions to cations, so they compare only between sites with like neighbours, and to about 0.03 electron. A positive imbalance makes Vzz more positive, but uneven p orbitals, which aren't counted, often outweigh it."]}, "run_times": {"this_property": ["r²SCAN+U single point with electric field gradients (20 atoms, 180 k-points, spin-polarised): 37 s on 16 vCPUs (AMD EPYC).", "r²SCAN+U single point (20 atoms, 180 k-points, spin-polarised): 47 s on 16 vCPUs (AMD EPYC).", "Together these used 22 vCPU-minutes."]}}